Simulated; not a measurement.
{"property": "XPS core-level shifts at a defect", "host": "rhombohedral LaAlO₃", "formula": "LaAlO3", "space_group": "R-3c", "defect": "Sb on a site of Al", "symbol": "Sb_Al(+2)", "charge": 2, "series": ["Core-level shifts of the host's atoms around a guest on a site of Al in rhombohedral LaAlO₃"], "method": "Every value is calculated by DFT, and not measured, in the plane-wave PAW program VASP 6.6.1. The cell has 160 sites, on a lattice from r²SCAN in our DFT code, with one mean-value k-point, a cutoff of 410 eV and the PAW files Al_GW, La, O and Sb_d_GW. The start is the lowest state of this charge in an earlier search of many sites, shapes and spins, in r²SCAN and HSE06. Its relaxation is in the meta-GGA r²SCAN, as a closed shell. That state's bonds, charges and core levels are used to choose at most three atoms, within 5.5 Å of the defect. On that structure, r²SCAN, the screened hybrid HSE06 and the GGA PBEsol give each one's binding energy as the difference of two total energies (ΔSCF), without and with a whole core hole. Its electron leaves the cell, the valence electrons relax, and the atoms and the other core electrons are held. The hole has no spin, and there is no spin–orbit coupling. Such an energy holds a constant of the PAW file, so only its shift is given, from a reference in the same supercell. Our own code aligns each cell with the perfect one by its far atoms' core levels, and takes out the potential of a charged defect's images, as Kumagai and Oba's point charges (Phys. Rev. B 89, 195205) in the crystal's calculated static permittivity. Bader charges are from critic2, with the smooth valence density summed in the whole density's basins, so they can differ from all-electron ones. The warm-ups start from neutral atoms' density, which in a charged cell draws a harmless warning from VASP's mixer (BRMIX).", "definitions": "A positive shift is to a higher binding energy. It's that between two peaks of one sample, with one Fermi level, in the limit of few defects. A defect that moves the Fermi level also moves all the peaks together, which isn't counted. A charged defect's own potential is counted, with no screening by free carriers or by a nearby defect of the other sign. The initial-state part is from the Kohn–Sham core level in the ground state, and the screening part is the rest, which is negative where the electrons screen the hole better than at the reference. The final state is the one that an SCF with a closed shell reached, and there are no satellites, widths or intensities. Few atoms lie beside a dilute defect, so a shift doesn't show that its peak could be seen. A small v is a vacancy.", "lab_check": "This method missed its lab check, whose mark was a mean miss of 25%. On 36 shifts of a host's atom with one or two known bonds changed, r²SCAN's mean miss was 0.63 eV, or 56% of the measured shifts' mean size (59% in HSE06 and 52% in PBEsol). Of the 34 that were measured at 0.3 eV or more, it gave 33 the right sign and 1 almost no shift, but it gave the smaller shift of Si–H in silicon the wrong sign. All are lines of O, C, Si, Ge or As, so no metal's line was checked, and none was measured at a lone defect in a bulk crystal. They are of the same bond at a surface, at an interface or in a film, where its strain, screening and charge differ. Our shift was too large in 13 of the 14 where our defect was charged (mostly O–H), and too small in 15 of the 22 where it was neutral. On 6 shifts between two forms of a guest, mostly in heavily doped or implanted samples, r²SCAN's mean miss was 2.55 eV (89%), with every sign right. Most of that miss is from two shifts in SiO₂ between forms of opposite charge, which it made about 2.5 times too large.", "known_error": "In our tests in r²SCAN, a cell about twice as large moved 35 shifts at 16 charged defects by a mean 0.02 eV (1.5% of their mean size) and at most 0.08, and 12 shifts at 6 neutral ones by a mean 0.04 eV (6%) and at most 0.15, at a deep defect in silicon. A cutoff of 600 eV with harder PAW files for the light elements moved 20 shifts by a mean 0.01 eV (0.7%). Like atoms' core levels in the perfect cells differ by up to 0.04 eV, and mostly by under 0.01, so a shift of under 0.1 eV means little. Searching 47 defects again, with three times the random moves, found a state that was over 0.1 eV lower at 5 of their 154 stable charges (3%), all in oxides.", "notes": ["Sb's own line isn't given, as this defect is the reference for Sb's other forms in this crystal.", "In our tests on a few gas molecules, the frozen core of this PAW file for Al put two Al 2p shifts a mean 0.15 eV (12%) off all-electron ΔSCF's in PySCF."], "lines": [{"line": "O 1s", "atom": "O5", "which": "the O whose bonds the defect changes most, or one of several such, which is on or near a site of its own, 1.9 Å from the nearest part of the defect", "neighbours_in_r²SCAN": "1 Al at 1.93 Å, 1 Sb at 1.95 Å and 4 La at 2.54 to 3.04 Å", "Bader_charge_in_r²SCAN_e": -1.44, "against": "the line of O in the perfect crystal", "shift_eV": {"r²SCAN": 1.18, "HSE06": 1.21, "PBEsol": 1.09}, "agreement_between_methods": "The three methods agree on the sign. They span 0.12 eV, or 10% of their mean size.", "parts_in_r²SCAN_eV": {"initial_state": 1.27, "screening": -0.09}, "alignment_and_images_included_in_r²SCAN_eV": 0.31, "reference_sites_in_r²SCAN": [{"neighbours": "2 Al at 1.90 Å and 4 La at 2.52 to 2.85 Å", "Bader_charge_e": -1.55}]}, {"line": "Al 2p", "atom": "Al17", "which": "of the Al at and around the defect, the one with the largest initial-state shift, which is on or near a site of its own, 3.8 Å from the nearest part of the defect", "neighbours_in_r²SCAN": "6 O at 1.87 to 1.93 Å", "Bader_charge_in_r²SCAN_e": 2.52, "against": "the line of Al in the perfect crystal", "shift_eV": {"r²SCAN": 0.31, "HSE06": 0.31, "PBEsol": 0.3}, "agreement_between_methods": "The three methods agree on the sign. They span 0.01 eV, or 3% of their mean size.", "parts_in_r²SCAN_eV": {"initial_state": 0.31, "screening": 0.0}, "alignment_and_images_included_in_r²SCAN_eV": 0.3, "reference_sites_in_r²SCAN": [{"neighbours": "6 O at 1.90 Å", "Bader_charge_e": 2.52}]}], "structure_in_r²SCAN": {"shape": "One Sb lies on a 6-fold site of Al, with 6 O at 1.95 Å.", "largest_force_eV_per_Å": 0.02, "triplet_above_the_closed_shell_at_this_structure_and_k_point_eV": 4.64, "nearest_and_most_shifted_atoms": {"columns": "atom, x, y and z (Å from the defect's middle), Bader charge (e), and initial-state shift (eV; Al 2p, La 3d and O 1s) from its own site in the perfect crystal, or for one of the defect's own atoms from its reference", "rows": ["Sb1 0.000 0.000 0.000 +3.08 –", "O2 -0.252 1.575 1.114 -1.44 +1.27", "O3 0.252 -1.575 -1.113 -1.44 +1.27", "O4 -1.235 -1.006 1.117 -1.44 +1.27", "O5 1.492 -0.568 1.112 -1.44 +1.27", "O6 1.235 1.006 -1.117 -1.44 +1.26", "O7 -1.492 0.568 -1.112 -1.44 +1.26", "La8 0.000 0.000 -3.389 +2.15 +0.26", "La9 0.000 0.000 3.390 +2.15 +0.26", "La10 -2.798 1.597 1.128 +2.15 +0.24", "La11 2.798 -1.596 -1.128 +2.15 +0.25", "La12 -0.017 3.222 -1.127 +2.15 +0.24", "La13 -2.782 -1.626 -1.127 +2.15 +0.24", "La14 0.017 -3.222 1.128 +2.15 +0.25", "La15 2.782 1.625 1.128 +2.15 +0.25", "Al16 -2.719 1.567 -2.213 +2.52 +0.30", "Al17 2.720 -1.567 2.213 +2.52 +0.31", "Al18 -2.717 -1.571 2.213 +2.52 +0.30"]}, "primitive_cell_Å": ["-2.6844 1.5498 4.3704", "-2.6844 -1.5498 -4.3704", "0.0000 -3.0997 4.3704"], "supercell_matrix": [[-1, 1, -1], [-1, 1, 3], [3, 1, -1]], "nearest_image_Å": 13.1}, "run_times": ["r²SCAN relaxation in VASP, with core levels and a triplet's single point (160 atoms): 2,373 s on 16 vCPUs (AMD EPYC).", "r²SCAN relaxation of the perfect cell in VASP, with core levels (160 atoms): 335 s on 16 vCPUs (Intel Xeon).", "r²SCAN single point in VASP, and its Bader charges in critic2, 2 runs (160 atoms): 338 to 828 s each on 16 vCPUs (AMD EPYC, Intel Xeon).", "r²SCAN single points without a core hole and with each, in VASP, from a semilocal warm-up, 3 runs (160 atoms): 584 to 1,180 s each on 16 vCPUs (AMD EPYC, Intel Xeon).", "HSE06 single point without a core hole, in VASP, from a semilocal warm-up, 2 runs (160 atoms): 1,939 to 2,678 s each on 16 vCPUs (AMD EPYC).", "HSE06 single point with a core hole, in VASP, from a semilocal warm-up, 4 runs (160 atoms): 1,308 to 3,452 s each on 16 vCPUs (AMD EPYC, Intel Xeon).", "PBEsol single points without a core hole and with each, in VASP, from a semilocal warm-up, 3 runs (160 atoms): 439 to 569 s each on 16 vCPUs (AMD EPYC, Intel Xeon).", "PBEsol single point without a core hole, in VASP, from a semilocal warm-up (160 atoms): 353 s on 16 vCPUs (AMD EPYC)."]}